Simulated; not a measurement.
{"material": "amorphous Zn₆₃In₃₇ oxide", "nominal_atomic_percent": {"In": 16.93, "O": 54.23, "Zn": 28.83}, "how_its_cells_were_made": "The learned potential PET-MAD-S 1.6 cooled 6 melts of about 99 atoms (starting temperature 2900 to 3300 K) at 65 to 73 K/ps, with its pressure corrected to DFT's, to 45% of their starting temperature, and then to 300 K in a few ps. VASP, in r²SCAN+rVV10 without spin, then relaxed each glass's atoms and volume at 0 K. Springs kept the hot anions from pairing. So fast a quench leaves more disorder than a real glass has, and the composition may really crystallise or unmix.", "cell": "Number 3 of 6. One cell's values scatter about the glass's.", "atoms_in_the_cell": {"In": 16, "O": 52, "Zn": 28}, "structure": {"method": "A learned potential's quench, last relaxed in r²SCAN+rVV10 by our DFT code.", "cubic_cell_side_angstrom": 10.775, "positions_angstrom": {"In": [[1.82, 2.32, 6.5], [3.33, 5.46, 6.16], [6.12, 7.62, 7.57], [5.06, 2.57, 6.2], [4.19, 10.18, 8.27], [9.31, 0.83, 0.48], [10.73, 5.45, 6.6], [8.91, 8.34, 4.95], [9.5, 1.07, 6.14], [6.65, 10.76, 5.56], [7.75, 3.81, 7.59], [7.17, 6.38, 1.82], [8.38, 6.43, 9.49], [6.57, 5.78, 5.14], [10.04, 8.53, 1.58], [4.12, 7.51, 10.73]], "O": [[6.8, 3.05, 9.34], [10.44, 1.67, 2.2], [2.56, 1.11, 0.01], [2.64, 5.88, 4.26], [0.74, 0.56, 6.05], [7.72, 7.13, 6.14], [2.93, 8.98, 0.74], [8.6, 9.98, 6.42], [9.34, 4.4, 2.57], [3.14, 3.04, 4.97], [5.24, 10.69, 2.0], [4.88, 6.82, 5.94], [4.52, 8.06, 8.82], [8.32, 9.89, 1.37], [3.73, 3.94, 10.0], [4.44, 2.48, 1.89], [1.47, 3.22, 8.4], [2.18, 9.83, 8.5], [3.59, 1.42, 7.52], [6.68, 5.63, 8.3], [5.92, 5.6, 3.24], [10.54, 8.35, 7.87], [9.71, 2.91, 10.62], [7.24, 9.45, 4.06], [9.51, 5.08, 8.24], [7.46, 5.27, 0.19], [9.9, 7.29, 10.64], [5.48, 0.05, 9.83], [3.79, 5.97, 1.34], [0.57, 3.79, 5.45], [8.41, 1.32, 4.4], [7.68, 2.05, 1.64], [6.65, 1.44, 7.04], [2.1, 8.88, 5.34], [0.69, 7.15, 2.45], [1.78, 6.0, 7.4], [6.83, 3.86, 5.73], [1.66, 4.18, 1.94], [10.43, 6.76, 5.04], [2.36, 0.36, 3.13], [9.39, 2.54, 7.46], [4.33, 4.15, 7.35], [0.22, 10.22, 0.61], [7.54, 8.31, 9.01], [1.99, 6.51, 10.15], [4.39, 8.38, 3.46], [10.23, 9.54, 3.71], [8.41, 0.11, 9.51], [6.1, 7.99, 0.9], [5.36, 1.33, 4.48], [5.27, 9.5, 6.59], [8.65, 7.32, 2.89]], "Zn": [[6.11, 1.59, 2.62], [1.71, 4.13, 3.89], [1.08, 10.37, 4.34], [1.75, 6.13, 1.25], [8.63, 10.63, 3.15], [1.16, 9.33, 6.99], [10.41, 3.27, 8.92], [1.39, 7.45, 4.26], [2.99, 2.23, 9.26], [7.75, 3.41, 0.27], [1.81, 9.99, 10.32], [3.64, 1.76, 3.55], [6.87, 1.14, 8.93], [3.49, 9.72, 2.39], [10.71, 3.52, 1.41], [4.07, 8.6, 5.33], [8.86, 2.71, 3.2], [4.44, 0.88, 0.54], [9.0, 9.44, 8.31], [4.17, 6.48, 3.15], [6.98, 9.49, 10.56], [5.35, 4.42, 9.09], [6.12, 9.07, 2.56], [10.04, 5.96, 3.26], [1.33, 0.93, 1.57], [3.64, 4.02, 1.18], [0.61, 7.49, 9.32], [2.35, 4.98, 9.0]]}}, "density": {"method": "The volume that VASP's r²SCAN+rVV10 gave after the learned potential's quench.", "known_error": "It was 4% from the measured density (root mean square) in 45 oxide glasses and dense films.", "g_per_cm3": 5.97}, "thermal_conductivity": {"method": "Calculated by the harmonic theory of Allen and Feldman, in r²SCAN+rVV10 without spin, by our plane-wave PAW DFT code. That relaxed the cell's atoms again at its volume, to 0.003 eV/Å, and found its force constants by perturbation theory, at 500 eV and Γ. They were interpolated to 4×4×4 wavevectors, with the long-ranged forces of the Born charges. A mode's diffusivity sums its couplings to the others by the heat flux, and we gave that sum's delta function a Gaussian's standard deviation of 0.98 meV, which is four spacings of the lower half of the modes. The modes have Bose–Einstein statistics, and the structure is frozen at every temperature. Anharmonicity, the long free paths of sound waves, any electrons' heat and a film's interfaces are left out.", "known_error": "It usually reads low, and it failed its check on films. For about 55 bulk oxide glasses at room temperature, it gave a median 0.8 of the measured value, and 0.65 to 1.1 for eight in ten. About a quarter of those were measured as diffusivities, which we multiplied by our own heat capacities. For 19 oxide and nitride films the median was 0.8 too, but that range was 0.5 to 1.6, and it predicted the changes between one laboratory's films no better than assuming none. In–Zn and In–Ga–Zn oxides read 0.45 to 0.75, and no oxide of Hf or Zr could be checked. Other temperatures are nearly unchecked, and the cold values can be much lower still, as Si₃N₄'s was at 100 K.", "at_300_k_w_per_m_k": 0.71, "along_x_y_and_z_at_300_k_w_per_m_k": [0.688, 0.676, 0.766], "by_temperature_w_per_m_k": {"100 K": 0.437, "150 K": 0.55, "200 K": 0.625, "250 K": 0.676, "300 K": 0.71, "400 K": 0.751, "500 K": 0.773, "600 K": 0.786}}, "dielectric_response": {"method": "Perturbation theory in r²SCAN+rVV10 by our DFT code, on a shifted 2×2×2 mesh, with the ions' part from the harmonic modes at Γ. One soft mode can dominate that part in a cell.", "known_error": "These weren't themselves checked against measurements. In 356 oxide cells both constants were a median 2% above those of a method in VASP, whose static constant erred by about 25% against measured oxides. That one was 1.6 to 1.8 times too high for five of nine films with much La or Zr, and only 0.4 to 0.6 of the four highest measured constants, those of Nb₂O₅, SrTa₂O₆, LaLuO₃ and a bismuth borate.", "electronic_dielectric_constant": 4.39, "static_dielectric_constant": 13.7, "mean_born_charges_e": {"In": 3.13, "O": -2.08, "Zn": 2.08}}, "run_times": ["r²SCAN+rVV10 relaxation, perturbation theory with a field and Allen–Feldman sums in our DFT code (96 atoms): 500 s on 16 vCPUs (AMD EPYC)."]}